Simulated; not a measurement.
{"formula": "BaMnSnSe4", "space_group": "Fdd2", "property": "magnetic ordering temperature, exchange couplings and magnons", "method": {"name": "r²SCAN+rVV10 fit to collinear orders' energies, with a classical Monte Carlo", "program": "The DFT code and UppASD 6.0.2", "known_error": "On insulators in our tests, it came within a quarter of the measured ordering temperature for 8 of 17, and was mostly too high."}, "notes": ["These values belong to the calculated collinear order, which may well not be the real one, and another order would have others.", "The couplings are from the energies of collinear orders, with the relaxed crystal held. 23 runs were made, in cells of up to 112 atoms. The k-meshes have 3 to 9 points.", "The model leaves out anisotropy, which can hold a collinear order against a small gain.", "The Curie–Weiss temperature is much rougher than an ordering temperature, and can have the wrong sign where couplings compete.", "A coupling's neighbours are the number of such pairs that an atom of its first site has, on average.", "With the same couplings, quantum spins S would have mean-field and Curie–Weiss temperatures (S + 1)/S times as large as these classical ones.", "For Cr, Mn, Fe and Ni, r²SCAN's couplings are about 1.2 to 2.2 times too strong (judging by Alaei et al., arXiv:2504.15764). Classical spins order too low, which partly hides that in the temperature.", "An element's sites are numbered as they come in the structure.", "The values leave out spin–orbit coupling.", "The remaining notes are on the crystal's structure and ground state.", "Without a U, the gap in r²SCAN+rVV10 of a compound with moments on an open d shell can be several times too narrow.", "r²SCAN+rVV10 can choose the wrong magnetic order, or give one to a crystal that really has none."], "caution": "Some of these results are doubtful; see the notes after them.", "values": {"neel_temperature_K": null, "mean_field_temperature_K": null, "curie_weiss_temperature_K": -44, "model_keeps_the_order": false, "magnon_bandwidth_meV": null, "mean_spins_with_what_they_induce_μB": {"Mn1": 5.0, "Mn2": 5.0}, "chief_couplings": [{"pair": "Mn1–Mn2", "distance_Å": 6.07, "neighbours": 1, "spins": "parallel", "J_meV": -0.43}, {"pair": "Mn1–Mn2", "distance_Å": 6.3, "neighbours": 1, "spins": "opposed", "J_meV": -0.41}, {"pair": "Mn1–Mn2", "distance_Å": 6.5, "neighbours": 1, "spins": "opposed", "J_meV": -1.14}, {"pair": "Mn1–Mn2", "distance_Å": 7.04, "neighbours": 1, "spins": "opposed", "J_meV": -0.17}, {"pair": "Mn1–Mn2", "distance_Å": 7.07, "neighbours": 1, "spins": "parallel", "J_meV": -1.01}, {"pair": "Mn1–Mn2", "distance_Å": 7.07, "neighbours": 1, "spins": "parallel", "J_meV": -0.3}, {"pair": "Mn1–Mn2", "distance_Å": 7.24, "neighbours": 1, "spins": "opposed", "J_meV": -2.19}, {"pair": "Mn1–Mn1", "distance_Å": 6.52, "neighbours": 2, "spins": "opposed", "J_meV": -2.62}, {"pair": "Mn1–Mn1", "distance_Å": 6.59, "neighbours": 1, "spins": "opposed", "J_meV": -0.33}, {"pair": "Mn1–Mn1", "distance_Å": 7.0, "neighbours": 2, "spins": "parallel", "J_meV": -0.38}, {"pair": "Mn1–Mn1", "distance_Å": 9.36, "neighbours": 2, "spins": "opposed", "J_meV": -0.17}, {"pair": "Mn2–Mn2", "distance_Å": 6.52, "neighbours": 2, "spins": "opposed", "J_meV": -1.72}, {"pair": "Mn2–Mn2", "distance_Å": 6.63, "neighbours": 2, "spins": "parallel", "J_meV": -0.77}]}, "structure": {"cell": {"a": 22.345, "b": 22.747, "c": 13.416}, "sites": [["Ba", "8a", 0, 0, 0], ["Ba", "8a", 0, 0, 0.4985], ["Ba", "16b", 0.0009, 0.2479, 0.9989], ["Mn", "16b", 0.0732, 0.3743, 0.288], ["Mn", "16b", 0.1126, 0.3762, 0.7525], ["Sn", "16b", 0.0692, 0.1252, 0.2073], ["Sn", "16b", 0.1148, 0.1246, 0.7487], ["Se", "16b", 0.0301, 0.1236, 0.8723], ["Se", "16b", 0.033, 0.3756, 0.6219], ["Se", "16b", 0.0418, 0.3743, 0.1086], ["Se", "16b", 0.044, 0.1264, 0.3902], ["Se", "16b", 0.1234, 0.2108, 0.6283], ["Se", "16b", 0.1238, 0.0388, 0.1286], ["Se", "16b", 0.1244, 0.0401, 0.625], ["Se", "16b", 0.1243, 0.2105, 0.126]], "relaxed_in": "r²SCAN+rVV10", "starting_structure": "a measured one from the Crystallography Open Database"}, "ground_state": {"method": "r²SCAN+rVV10", "program": "dft", "energy_above_hull_meV_per_atom": 0, "magnetic_order": "antiferromagnetic"}, "notes_on_the_results": {"notes": ["They are fitted to E = −Σ J e·e over pairs of unit vectors, so a positive J favours parallel spins. There are 16 couplings, out to 9.4 Å, which take in those of longer bonds. Of the couplings, 3 are too small to tell from none, and taken as none. The fit misses the energies by 0.07 meV per spin, where those energies span 8.6 meV per spin.", "All of one atom's couplings add up to: Mn1 +7.28, Mn2 +4.06 meV. In such a sum each counts as positive where it favours this order. In the model, parallel spins lie 8.6 meV per spin above this order, with the structure held.", "Cooled in UppASD, the model ends in a spiral or canted state, 0.80 meV per spin below this order. That gain is 22.0% of the cooled state's energy. In that state the Mn2–Mn2 pairs at 6.63 Å that are parallel in this order have a mean cosine of −0.55, and the Mn1–Mn2 pairs at 7.07 Å that are parallel in this order have a mean cosine of −0.42.", "In a classical Monte Carlo (UppASD) the cooled state orders at 9.3 K, against 29 K in mean field. Since that state isn't the collinear order that was calculated, neither of its temperatures is given as a value. Many other orders have almost the same energy, and the order in which the simulated sample began may only be frozen in, so the Monte Carlo's figure is an upper bound."]}, "run_times": {"this_property": ["r²SCAN+rVV10 single point, 23 runs (spin-polarised): from 33 s (56 atoms, 9 k-points) to 3.1 min (112 atoms, 4 k-points) on 16 vCPUs, summing to 28 min.", "UppASD, classical Heisenberg Monte Carlo temperature scan with the model's ground state (8 spins and 50 couplings per cell, supercells of some thousands of spins): 61 s on 16 vCPUs (AMD EPYC).", "Together these used 7.8 vCPU-hours."]}}